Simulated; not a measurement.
{"formula": "Sr3La2PuN6", "space_group": "C2/m", "property": "effective masses", "method": {"name": "r²SCAN without spin–orbit coupling or phonons, as the bare bands' conductivity masses, averaged over each edge's carriers at 300 K", "program": "The DFT code and BoltzTraP2 26.3.1", "known_error": "We have no test on magnets or on bands as narrow as its electrons', whose masses depend strongly on the functional, and whose real carriers often hop as small polarons."}, "notes": ["A carrier's mass is the harmonic mean over directions.", "The distance to the next band is the least at one k-point, among the states within 0.1 eV of the edge.", "A density-of-states mass is that of one band with both spins which would hold as many carriers.", "The moments are held in their order, which a real crystal may have lost at 300 K. Another order, even of nearly the same energy, can halve or double a heavy mass.", "In reality an actinide's 5f bands are much changed by spin–orbit coupling and by correlation, which are left out, so the figures for any edge that is made of them are only a rough guide.", "Coordinates of k are in the reciprocal axes of the conventional cell.", "The remaining notes are on the crystal's structure and ground state.", "A partly filled 5f shell has several states in r²SCAN, and a calculation can end in one that is up to 0.1 eV per atom above the lowest, with another gap and another ranking of the magnetic orders.", "r²SCAN puts the filled 5f levels of plutonium too high and the empty ones too low, so the real gap may be much wider than r²SCAN's.", "r²SCAN can choose the wrong magnetic order, or give one to a crystal that really has none."], "caution": "Some of these results are doubtful; see the notes after them.", "values": {"electron_mass_mₑ": 4.7, "electron_masses_by_direction_mₑ": {"along b": 4.2, "at 20° from the normal to the bc plane": 4.2, "at 20° from c": 6.2}, "electron_density_of_states_mass_mₑ": 2.5, "effective_density_of_conduction_states_at_300_K_per_cm3": 1e+20, "conduction_bottom_at": "zone-boundary point k = (0, 0, 0.5)", "distance_to_the_next_conduction_band_of_its_spin_eV": 0.02, "distance_to_the_conduction_bottom_of_the_other_spin_eV": 0.38, "hole_mass_mₑ": 1.2, "hole_masses_by_direction_mₑ": {"at 14° from [10−1]": 0.74, "at 14° from [101]": 1.5, "along b": 1.8}, "hole_density_of_states_mass_mₑ": 1.1, "effective_density_of_valence_states_at_300_K_per_cm3": 2.9e+19, "valence_top_at": "near k = (0.61, 0, −0.4)", "distance_to_the_next_valence_band_of_its_spin_eV": 0.63, "distance_to_the_valence_top_of_the_other_spin_eV": 0.72}, "structure": {"cell": {"a": 6.395, "b": 11.016, "c": 6.38, "beta": 109.52}, "sites": [["Sr", "2a", 0, 0, 0], ["Sr", "4g", 0, 0.341, 0], ["La", "4h", 0, 0.1638, 0.5], ["Pu", "2d", 0, 0.5, 0.5], ["N", "4i", 0.2604, 0, 0.7183], ["N", "8j", 0.2101, 0.3583, 0.7042]], "relaxed_in": "r²SCAN", "starting_structure": "a calculated one from the Alexandria database"}, "ground_state": {"method": "r²SCAN", "program": "dft", "energy_above_hull_meV_per_atom": 0, "magnetic_order": "ferromagnetic", "kind_of_order_is_decided_in_this_method": false}, "notes_on_the_results": {"notes": ["The gap of these bands, 0.43 eV, is well under HSE06's, 1.24, so their edges may be other states than the real ones, or have other shapes.", "The remaining notes are on the crystal's structure and ground state.", "The ground state's moments on plutonium are the spins alone, without the orbital moments that spin–orbit coupling brings. The real moments on plutonium, and their order, may be quite different, or they may vanish.", "The magnetic order is undecided, since the lowest states are too close to rank with confidence.", "The gap depends on the order: in r²SCAN and on the same k-points, another state, with opposed spins and no net moment, has a gap that is 0.25 eV wider."]}, "run_times": {"this_property": ["r²SCAN single point with band energies, 6 runs (12 atoms, 192 k-points, spin-polarised): from 33 s (bands at 320 k-points) to 75 s (bands at 254 k-points) on 16 vCPUs, summing to 4.8 min.", "BoltzTraP2, band interpolation and Boltzmann transport (12 atoms, 6 bands, 591 irreducible k-points): 8 s on 4 vCPUs (Intel Xeon).", "Together these used 77 vCPU-minutes."]}}